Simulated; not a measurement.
{"formula": "NbS4", "space_group": "C2/c", "property": "quasiparticle band gap", "method": {"name": "G₀W₀ from r²SCAN, without phonons or spin–orbit coupling, but for the values that name the coupling", "program": "dft", "known_error": "In our tests on nine chalcogenides, nitrides and silicides of early transition metals, G₀W₀ from r²SCAN missed the measured gap by 0.15 eV on average, and was usually too wide."}, "notes": ["For the gap with spin–orbit coupling, each band edge is moved as the coupling moves it in r²SCAN.", "The DFT code gives the quasiparticle levels, and our own scripts extrapolate them in plane waves and k-points and interpolate them onto a denser mesh of k-points.", "Coordinates of k are in the reciprocal axes of the conventional cell."], "caution": "The crystal's structure or ground state is in some doubt; see the notes after the results.", "values": {"band_gap_eV": 1.86, "gap_type": "indirect", "valence_top_at": "zone-boundary point k = (0.5, 0.5, −0.5)", "conduction_bottom_at": "Γ", "least_direct_gap_eV": 1.94, "least_direct_gap_at": "Γ", "numerical_error_eV": 0.06, "quasiparticle_weight_at_valence_top": 0.74, "quasiparticle_weight_at_conduction_bottom": 0.76, "gap_between_the_same_states_in_r²SCAN_eV": 1.24, "gap_between_the_same_states_with_bare_exchange_eV": 5.8, "band_gap_with_spin_orbit_eV": 1.86, "least_direct_gap_with_spin_orbit_eV": 1.93}, "structure": {"cell": {"a": 13.261, "b": 10.491, "c": 7.012, "beta": 112.78}, "sites": [["Nb", "8f", 0.133, 0.2516, 0.3828], ["S", "8f", 0.0114, 0.1539, 0.019], ["S", "8f", 0.03, 0.3488, 0.0361], ["S", "8f", 0.2265, 0.3099, 0.7564], ["S", "8f", 0.2474, 0.4407, 0.5558]], "relaxed_in": "r²SCAN+rVV10", "starting_structure": "a guess, made by putting other elements into another crystal's structure, and relaxing or resizing it with learned potentials"}, "ground_state": {"method": "r²SCAN+rVV10", "program": "dft", "energy_above_hull_meV_per_atom": 16, "band_gap_eV": 1.09, "magnetic_order": "none"}, "notes_on_the_results": {"notes": ["G₀W₀ starts from r²SCAN without rVV10, whose gap on this structure is 1.12 eV.", "In r²SCAN+rVV10 the conduction-band bottom lies elsewhere, at the zone-boundary point k = (1, 0, 0). G₀W₀ puts the band there 0.10 eV above its own bottom.", "On 16 k-points, with the screening and the empty bands cut off at 100 eV, G₀W₀'s gap is an unconverged 1.80 eV. Extrapolating the mesh, from 8 and 16 points, changes that by −0.01 eV. Extrapolating the basis, by runs with harder PAW files and cutoffs of up to 260 eV on a coarser mesh, and by a remainder that is fitted to higher cutoffs in small cells, changes it by +0.07 eV. The numerical error is about ±0.06 eV, mostly from the basis.", "Spin–orbit coupling changes r²SCAN's gap by under 0.02 eV.", "The remaining notes are on the crystal's structure and ground state.", "Learned potentials relaxed some other structures of this formula and put them higher, and DFT didn't calculate them, so one may still be lower."]}, "run_times": {"this_property": ["G₀W₀@r²SCAN quasiparticle energies with their ground state, 3 runs (20 atoms): from 15 s (2×2×2 k-mesh, 1,095 bands, 100 eV screening cutoff) to 38 s (16 k-points, 1,095 bands, 100 eV screening cutoff) on 16 vCPUs (AMD EPYC), summing to 83 s.", "G₀W₀@r²SCAN quasiparticle energies with their ground state, 2 runs (20 atoms, 2 k-points): 21 s (1,095 bands, 100 eV screening cutoff) and 35 s (1,173 bands, 105 eV screening cutoff) on 4 vCPUs (AMD EPYC).", "G₀W₀@r²SCAN quasiparticle energies with their ground state (20 atoms, 2 k-points, 4,355 bands, 260 eV screening cutoff): 55 s on 60 vCPUs (Intel Xeon).", "r²SCAN+rVV10 single point with band energies (20 atoms, 24 k-points, bands at 3 k-points): 11 s on 4 vCPUs (AMD EPYC).", "r²SCAN single point (20 atoms, 24 k-points): 9 s on 4 vCPUs (AMD EPYC).", "r²SCAN single point (20 atoms, 96 k-points): 10 s on 16 vCPUs (AMD EPYC).", "r²SCAN single point with band energies, 2 runs (20 atoms, 24 k-points): 12 s (bands at 68 k-points) and 13 s (bands at 54 k-points) on 16 vCPUs (AMD EPYC).", "r²SCAN single point with band energies (20 atoms, 24 k-points, bands at 15 k-points): 16 s on 4 vCPUs (AMD EPYC).", "r²SCAN+SOC single point with band energies (20 atoms, 24 k-points, with a search for the band edges over many further k-points): 32 s on 16 vCPUs (Intel Xeon).", "Together these used 1.7 vCPU-hours."]}}